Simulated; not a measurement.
{"formula": "C12H14ClN5O2S", "space_group": "P-1", "property": "orbital make-up of the electronic states", "method": {"name": "r²SCAN+rVV10, with Löwdin's projections of the states", "program": "our DFT code", "known_error": "In our tests on 61 crystals, our DFT code and VASP agreed within 0.05 eV on a centre and 1 point on a share nine times in ten, but another choice of orbitals often changes a share by 10 to 60% of itself, and typically moves a centre by 0.1 eV, or by 0.3 for an early metal's d and 0.7 for a metal's p."}, "notes": ["Our DFT code projects the states on free atoms' orbitals, made orthogonal by Löwdin's method, and our own script averages over energy, so counts and shares are approximate.", "A shell's centre is the mean energy of the middle 80% of its filled states, over all its element's atoms, and its marks are the means around their 10% and 90% points. Its count includes its share of the bonds, so a formally empty shell has one too.", "What a shell has below the lowest energy that is counted, as in the 2s bands of N, O and F, is left out, so its count can be short.", "Energies are from the valence-band top, and states are counted down to −12 eV. A shell may have gaps between its marks, so its centre is a mean and needn't be a level. Weight in a distant band can pull a mark far out, and the centre too.", "The shares of the highest filled and the lowest empty state are means over any states that are degenerate with them. Those within 0.3 eV can differ, since a flatter band nearby can outweigh that state.", "The rest of the states lies in shells that aren't named, such as most elements' outer s, or in no orbital, as between the atoms.", "The remaining notes are on the crystal's structure and ground state.", "In a crystal of molecules, the gap in r²SCAN+rVV10 was typically 35 to 45% narrower than by G₀W₀ in our tests."], "values": {"filled_shells": {"C 2p": {"electrons_per_atom": 2.6, "centre_eV": -5.5, "lower_mark_eV": -9.5, "upper_mark_eV": -1.7}, "H 1s": {"electrons_per_atom": 0.6, "centre_eV": -6.21, "lower_mark_eV": -9.5, "upper_mark_eV": -3.2}, "O 2p": {"electrons_per_atom": 4.6, "centre_eV": -4.17, "lower_mark_eV": -7.9, "upper_mark_eV": -1.2}, "N 2p": {"electrons_per_atom": 3.3, "centre_eV": -5.23, "lower_mark_eV": -9.9, "upper_mark_eV": -2.0}, "S 3p": {"electrons_per_atom": 4.4, "centre_eV": -1.54, "lower_mark_eV": -5.1, "upper_mark_eV": -0.2}, "Cl 3p": {"electrons_per_atom": 5.1, "centre_eV": -3.55, "lower_mark_eV": -6.8, "upper_mark_eV": -2.0}}, "shares_within_0.3_eV_of_the_valence_band_top_percent": {"C 2p": 39, "S 3p": 24, "N 2p": 15, "O 2p": 11, "Cl 3p": 7, "H 1s": 2, "the rest": 1}, "shares_within_0.3_eV_of_the_conduction_band_bottom_percent": {"C 2p": 71, "N 2p": 14, "S 3p": 4, "H 1s": 2, "the rest": 9}, "shares_of_the_highest_filled_state_percent": {"C 2p": 36, "S 3p": 28, "N 2p": 18, "O 2p": 9, "Cl 3p": 6, "H 1s": 1, "the rest": 1}, "shares_of_the_lowest_empty_state_percent": {"C 2p": 69, "N 2p": 16, "S 3p": 3, "H 1s": 2, "the rest": 10}}, "structure": {"cell": {"a": 7.198, "b": 8.826, "c": 11.398, "alpha": 89.1, "beta": 96.47, "gamma": 102.86}, "sites": [["C", "2i", 0.1134, 0.4777, 0.2926], ["C", "2i", 0.1674, 0.2299, 0.3834], ["C", "2i", 0.1947, 0.1194, 0.2136], ["C", "2i", 0.226, -0.0008, 0.1331], ["C", "2i", 0.2446, 0.0359, 0.8181], ["C", "2i", 0.2575, 0.9733, 0.9312], ["C", "2i", 0.3054, 0.5961, 0.3164], ["C", "2i", 0.2757, 0.9538, 0.7226], ["C", "2i", 0.304, 0.829, 0.9484], ["C", "2i", 0.3211, 0.8096, 0.7406], ["C", "2i", 0.3365, 0.7467, 0.8524], ["C", "2i", 0.4268, 0.5989, 0.2231], ["H", "2i", 0.0276, 0.4858, 0.3643], ["H", "2i", 0.0899, 0.3286, 0.0084], ["H", "2i", 0.0364, 0.4998, 0.2084], ["H", "2i", 0.1143, 0.8919, 0.1363], ["H", "2i", 0.1226, 0.9099, 0.4265], ["H", "2i", 0.2224, 0.3717, 0.9126], ["H", "2i", 0.2091, 0.1485, 0.8063], ["H", "2i", 0.2791, 0.7126, 0.3263], ["H", "2i", 0.3448, 1.0103, 0.4586], ["H", "2i", 0.2625, 0.0034, 0.6355], ["H", "2i", 0.3149, 0.7773, 0.0347], ["H", "2i", 0.3655, 0.9719, 0.162], ["H", "2i", 0.3846, 0.5692, 0.399], ["H", "2i", 0.374, 0.6352, 0.8661], ["O", "2i", 0.0887, 0.3567, 0.9258], ["O", "2i", 0.2213, 0.062, 0.0185], ["N", "2i", 0.1416, 0.3208, 0.2896], ["N", "2i", 0.1592, 0.2543, 0.1845], ["N", "2i", 0.1989, 0.0987, 0.3325], ["N", "2i", 0.2424, 0.9693, 0.3906], ["N", "2i", 0.5227, 0.6007, 0.1483], ["S", "2i", 0.1725, 0.2671, 0.5273], ["Cl", "2i", 0.357, 0.7063, 0.6187]], "relaxed_in": "r²SCAN+rVV10", "starting_structure": "a measured one from the Crystallography Open Database"}, "ground_state": {"method": "r²SCAN+rVV10", "program": "our DFT code", "energy_above_hull_meV_per_atom": 296, "magnetic_order": "none"}, "notes_on_the_results": {"notes": ["The remaining notes are on the crystal's structure and ground state.", "Its volume ends 7% smaller than in the measured structure from which it began. The calculation leaves out thermal and zero-point expansion."]}, "run_times": {"this_property": ["Our DFT code, r²SCAN+rVV10 single point with density of states (70 atoms, 36 k-points, 280-point k-mesh for the density of states): 2.6 min on 16 vCPUs (AMD EPYC)."]}}